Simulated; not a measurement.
{"formula": "V3Co4Ga", "space_group": "P4/mmm", "property": "electric field gradients and quadrupole couplings", "method": {"name": "r²SCAN", "program": "dft", "known_error": "In our tests on 74 crystals, none a known magnet or with a U, 83 quadrupole couplings lay typically 10% from the measured ones, but small ones can be far off, and in four salts with nearly degenerate d orbitals Fe's Mössbauer splittings were mostly 1.6 to 3 times too large."}, "notes": ["The gradients are for atoms at rest. Vzz is the tensor's principal value of largest size. A coupling is the size of eQVzz/h, for the isotope's tabulated quadrupole moment Q (Stone, IAEA, INDC(NDS)-0833, 2021). A site's number counts its element's sites in the structure's order.", "The gradients are those of the magnetic state, whose order, uneven filling of the orbitals or slight distortion can give a site a gradient or an asymmetry that the structure's symmetry forbids. Where it makes a site's atoms differ, the largest is given. An NQR line leaves out the hyperfine field of that order, which would split it.", "The remaining notes are on the crystal's structure and ground state.", "r²SCAN puts the magnetic metals Cr, Fe and Co too low in energy beside many of their compounds, so one that has been made can seem unstable, most of all where that element is among its competing phases.", "r²SCAN can give a metal moments that are too large, or that the real one lacks, and can choose the wrong order."], "caution": "Some of these results are doubtful; see the notes after them.", "structure": {"cell": {"a": 4.066, "c": 5.753}, "sites": [["V", "1a", 0, 0, 0], ["V", "1b", 0, 0, 0.5], ["V", "1c", 0.5, 0.5, 0], ["Co", "4i", 0, 0.5, 0.2482], ["Ga", "1d", 0.5, 0.5, 0.5]], "relaxed_in": "r²SCAN", "starting_structure": "a calculated one from the Alexandria database"}, "values": {"sites": {"V1": {"Vzz_1e21_V_per_m2": -0.34, "asymmetry": 0.0, "isotope": "51V", "quadrupole_coupling_size_MHz": 0.423, "highest_NQR_line_MHz": 0.091}, "V2": {"Vzz_1e21_V_per_m2": -4.3, "asymmetry": 0.0, "isotope": "51V", "quadrupole_coupling_size_MHz": 5.4, "highest_NQR_line_MHz": 1.16}, "V3": {"Vzz_1e21_V_per_m2": 4.89, "asymmetry": 0.0, "isotope": "51V", "quadrupole_coupling_size_MHz": 6.15, "highest_NQR_line_MHz": 1.32}, "Co": {"Vzz_1e21_V_per_m2": -0.43, "asymmetry": 0.33, "isotope": "59Co", "quadrupole_coupling_size_MHz": 4.33, "highest_NQR_line_MHz": 0.917}, "Ga": {"Vzz_1e21_V_per_m2": 0.62, "asymmetry": 0.0, "Vzz_axis": "along c", "isotope": "69Ga", "quadrupole_coupling_size_MHz": 2.57, "highest_NQR_line_MHz": 1.29}}}, "ground_state": {"method": "r²SCAN", "program": "dft", "energy_above_hull_meV_per_atom": 26, "magnetic_order": "ferromagnetic"}, "notes_on_the_results": {"notes": ["By Löwdin's projections, Ga's p orbital along the axis of Vzz holds 0.98 electrons, and the two across it 1.01 each on average. These counts move charge from anions to cations, so they compare only between sites with like neighbours, and to about 0.03 electron. In our tests an imbalance of under 0.2 electron followed the gradient poorly.", "At V1, V2, V3 and Co, a coarser mesh of k-points may change the gradient by up to a quarter, or by 0.04 × 10²¹ V/m² where it is small."]}, "run_times": {"this_property": ["r²SCAN single point with electric field gradients, 2 runs (8 atoms, spin-polarised): 33 s (1,936 k-points) and 69 s (3,920 k-points) on 16 vCPUs (AMD EPYC).", "r²SCAN single point (8 atoms, 864 k-points, spin-polarised): 71 s on 4 vCPUs (AMD EPYC).", "Together these used 32 vCPU-minutes."]}}